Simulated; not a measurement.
{"formula": "SnN2", "space_group": "Pa-3", "property": "phonon spectrum", "method": {"name": "harmonic phonons by finite displacements in r²SCAN", "program": "The DFT code for the forces and phonopy 4.13 for the interpolation, with our own scripts for the force constants and sums", "known_error": "In our tests of r²SCAN on insulators without moments, the highest optical frequency at Γ, without any longitudinal shift, was typically 1.3% from the measured one (91 crystals) and the entropy at 298 K 1.2% (62), with nine in ten within about 6 and 4%, but one soft polar mode was 30% too low."}, "notes": ["The force constants are from frozen waves at 5 distinct wavevectors, on a superlattice that is at least 14 Å across.", "The LO–TO splitting is from Born charges and ε∞ found by perturbation theory with r²SCAN.", "The sums over the modes are given whether or not the crystal survives to each temperature, and leave out anharmonicity and thermal expansion.", "An instability between the calculated wavevectors could be missed, as could a weak one to a uniform strain.", "The Debye temperature is that of a Debye spectrum with the same mean frequency, and can lie far from the usual one, which rests on the sound waves.", "The dispersion's lines are in the reciprocal axes of the conventional cell, and run from Γ up to the wave that doubles the primitive cell. A point with * is interpolated, which is least sure for the lowest branches, and can make a real mode imaginary. At ζ = 0 the longitudinal modes have their shift for that direction.", "The values leave out spin–orbit coupling.", "The remaining notes are on the crystal's structure and ground state.", "The gap in r²SCAN is typically 20 to 30% too narrow, by our tests."], "values": {"has_imaginary_modes": false, "highest_frequency_cm-1": 880, "optical_frequencies_at_gamma_cm-1": [153, 153, 153, 156, 156, 166, 225, 225, 225, 380, 380, 380, 450, 458, 458, 458, 486, 486, 545, 545, 545, 584, 584, 584, 636, 636, 636, 654, 654, 872, 880, 880, 880], "frequencies_at_zone_boundary_cm-1": {"X": [121, 121, 123, 123, 188, 188, 191, 191, 201, 201, 205, 205, 412, 412, 416, 416, 460, 460, 497, 497, 509, 509, 548, 548, 591, 591, 616, 616, 621, 621, 641, 641, 873, 873, 878, 878], "M": [147, 147, 147, 147, 170, 170, 170, 170, 240, 240, 240, 240, 406, 406, 406, 406, 469, 469, 469, 469, 529, 529, 529, 529, 609, 609, 609, 609, 619, 619, 619, 619, 874, 874, 874, 874], "R": [148, 148, 148, 148, 149, 149, 149, 149, 291, 291, 291, 291, 400, 400, 400, 400, 424, 424, 424, 424, 544, 544, 544, 544, 607, 607, 607, 607, 618, 618, 618, 618, 873, 873, 873, 873]}, "dispersion_cm-1": {"(ζ, 0, 0)": {"ζ = 0": [0, 0, 0, 153, 153, 153, 156, 156, 166, 225, 225, 226, 380, 380, 440, 450, 458, 458, 486, 486, 529, 545, 545, 584, 584, 584, 584, 636, 636, 636, 654, 654, 872, 880, 880, 880], "ζ = 1/4*": [72, 72, 119, 145, 149, 168, 171, 173, 176, 218, 220, 226, 390, 391, 432, 440, 455, 471, 477, 491, 518, 532, 545, 567, 587, 588, 592, 628, 629, 636, 644, 649, 872, 878, 879, 879], "ζ = 1/2": [121, 121, 123, 123, 188, 188, 191, 191, 201, 201, 205, 205, 412, 412, 416, 416, 460, 460, 497, 497, 509, 509, 548, 548, 591, 591, 616, 616, 621, 621, 641, 641, 873, 873, 878, 878]}, "(ζ, ζ, 0)": {"ζ = 0": [0, 0, 0, 153, 153, 153, 156, 156, 166, 225, 225, 226, 380, 380, 440, 450, 458, 458, 486, 486, 529, 545, 545, 584, 584, 584, 584, 636, 636, 636, 654, 654, 872, 880, 880, 880], "ζ = 1/4*": [96, 101, 153, 155, 161, 161, 166, 167, 207, 210, 228, 229, 384, 400, 428, 434, 455, 459, 477, 494, 516, 532, 533, 563, 589, 596, 596, 623, 629, 630, 633, 642, 872, 877, 877, 878], "ζ = 1/2": [147, 147, 147, 147, 170, 170, 170, 170, 240, 240, 240, 240, 406, 406, 406, 406, 469, 469, 469, 469, 529, 529, 529, 529, 609, 609, 609, 609, 619, 619, 619, 619, 874, 874, 874, 874]}, "(ζ, ζ, ζ)": {"ζ = 0": [0, 0, 0, 153, 153, 153, 156, 156, 166, 225, 225, 226, 380, 380, 440, 450, 458, 458, 486, 486, 529, 545, 545, 584, 584, 584, 584, 636, 636, 636, 654, 654, 872, 880, 880, 880], "ζ = 1/4": [110, 110, 150, 150, 151, 170, 179, 179, 200, 238, 238, 247, 391, 391, 426, 434, 445, 445, 476, 476, 527, 530, 530, 563, 594, 594, 604, 622, 622, 628, 631, 631, 872, 876, 876, 877], "ζ = 1/2": [148, 148, 148, 148, 149, 149, 149, 149, 291, 291, 291, 291, 400, 400, 400, 400, 424, 424, 424, 424, 544, 544, 544, 544, 607, 607, 607, 607, 618, 618, 618, 618, 873, 873, 873, 873]}}, "density_of_states": {"bin_width_cm-1": 50, "percent_of_modes": [0, 1, 9, 13, 8, 2, 0, 3, 11, 8, 10, 6, 18, 0, 0, 0, 0, 11]}, "mean_frequency_cm-1": 450, "mean_frequency_by_element_cm-1": {"Sn": 193, "N": 578}, "debye_temperature_of_the_mean_frequency_K": 862, "widest_gap_cm-1": 218, "branch_groups": [{"branches": 12, "range_cm-1": [0, 291], "kinetic_energy_percent": {"Sn": 95}}, {"branches": 20, "range_cm-1": [380, 654], "kinetic_energy_percent": {"N": 97}}, {"branches": 4, "range_cm-1": [872, 880], "kinetic_energy_percent": {"N": 100}}], "zero_point_energy_meV_per_atom": 83.6, "vibrational_free_energy_meV_per_atom": {"50 K": 84, "100 K": 83, "200 K": 77, "298 K": 64, "600 K": -5, "1000 K": -150}, "vibrational_entropy_J_per_K_mol_atoms": {"50 K": 0.6, "100 K": 3.0, "200 K": 8.9, "298 K": 14.8, "600 K": 28.7, "1000 K": 40.5}, "isochoric_heat_capacity_J_per_K_mol_atoms": {"50 K": 1.7, "100 K": 5.6, "200 K": 12.3, "298 K": 16.8, "600 K": 22.2, "1000 K": 23.9}, "isochoric_specific_heat_at_298_K_J_per_g_K": 0.344, "mean_on_site_force_constant_N_per_m": {"Sn": 310, "N": 297}, "rms_displacement_along_one_axis_at_298_K_Å": {"Sn": 0.05, "N": 0.058}, "rms_displacement_along_one_axis_at_0_K_Å": {"Sn": 0.029, "N": 0.048}}, "structure": {"cell": {"a": 5.087}, "sites": [["Sn", "4a", 0, 0, 0], ["N", "8c", 0.4159, 0.4159, 0.4159]], "relaxed_in": "r²SCAN", "starting_structure": "a calculated one from the Open Quantum Materials Database"}, "ground_state": {"method": "r²SCAN", "program": "dft", "energy_above_hull_meV_per_atom": 358, "magnetic_order": "none"}, "notes_on_the_results": {"notes": ["The optical frequencies at Γ are without the shift of the longitudinal modes, which takes none above the highest.", "The zone's boundary is listed only where a wave doubles the cell. The softest mode there has 90% of its kinetic energy on Sn and 10% on N, and moves the atoms mostly across the wavevector. Sn moves furthest."]}, "run_times": {"this_property": ["r²SCAN single point (12 atoms, 256 k-points): 6 s on 4 vCPUs (AMD EPYC).", "r²SCAN single point, 22 runs: from 5 s (12 atoms, 256 k-points) to 51 s (48 atoms, 64 k-points) on 16 vCPUs, summing to 6.7 min.", "r²SCAN DFPT permittivity and Born charges with their ground state (12 atoms, 108 k-points, further k-points of its own for the field's response): 6 s on 16 vCPUs (AMD EPYC).", "phonopy, phonon spectrum and thermal properties from given force constants (12 atoms): 2 s on 4 vCPUs (AMD EPYC).", "phonopy, phonon density of states from given force constants (12 atoms): 2 s on 4 vCPUs (AMD EPYC).", "phonopy, phonon dispersion from given force constants (12 atoms): 2 s on 4 vCPUs (AMD EPYC).", "Together these used 1.8 vCPU-hours."]}}